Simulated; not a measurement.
{"formula": "Y3Ga5O12", "space_group": "Ia-3d", "property": "the elastic constants, and the bulk, shear and Young's moduli", "method": {"name": "small strains, starting from the crystal as relaxed in vdW-DF-cx", "program": "VASP 6.6.1", "run_in": "vdW-DF-cx", "as_run": ["VASP strained the relaxed crystal, in vdW-DF-cx."], "in_general": "The cell is strained slightly along each independent direction, its atoms are relaxed, and the elastic constants are read from the stresses, in the ground state's own method and magnetic order. The moduli are Hill's means for a dense polycrystal at 0 K. They say how a perfect crystal gives at first, and nothing of when it yields or breaks. Our DFT code, VASP or ABINIT gives the forces and stresses, and our own scripts fit the constants to them. Outside our DFT code they also relax the atoms, and they correct VASP's stress for its cutoff."}, "notes": ["VASP strained the relaxed crystal, in vdW-DF-cx."], "values": {"bulk_modulus_in_GPa": 168, "shear_modulus_in_GPa": 84, "Young's_modulus_in_GPa": 216}, "structure": {"cell": {"a": 12.292}, "sites": [["Y", "24c", 0.125, 0, 0.25], ["Ga", "16a", 0, 0, 0], ["Ga", "24d", 0.375, 0, 0.25], ["O", "96h", 0.0271, 0.0567, 0.6501]], "relaxed_in": "vdW-DF-cx", "starting_structure": "a measured one from the Crystallography Open Database"}, "notes_on_the_results": {"notes": ["Elastic constants in GPa (atoms relaxed under strains of about 1%): C₁₁ = 273, C₁₂ = 116, C₄₄ = 87.6.", "A polycrystal, by Hill's mean: bulk modulus 168 GPa, shear modulus 83.8 GPa, Young's modulus 216 GPa, Poisson's ratio 0.29."]}, "run_times": {"this_calculation": ["The learned potential PET-OMat, finite-difference Hessian to precondition DFT's relaxation, 2 runs (80 atoms): 37 s each on 4 vCPUs (AMD EPYC).", "VASP, vdW-DF-cx relaxation in a fixed cell for the elastic constants, 2 runs (80 atoms, 3×3×3 k-mesh): 91 min (7 steps) and 2.2 h (6 steps) on 32 vCPUs.", "Together these used 119 vCPU-hours."]}}